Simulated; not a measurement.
{"formula": "Ca2Ta2O7", "space_group": "C2/m", "property": "lattice thermal conductivity", "of": {"temperature_K": 300}, "method": {"name": "the phonons' Boltzmann equation with three-phonon, four-phonon and isotope scattering, and wave-like tunnelling between branches, on forces from r²SCAN", "program": "The DFT code, phono3py 4.13 and FourPhonon 1.3, with our own scripts for the force constants", "known_error": "In our test of r²SCAN near 300 K on 44 crystals that are bonded in three dimensions, it lay typically 13% above single crystals' measured values and 50% above polycrystals', and one in ten was off by a factor of 2."}, "notes": ["The crystal is taken as perfectly ordered, and any mixing of its elements on one kind of site, as in a solid solution, would usually lower the conductivity, and greatly if their masses differ widely.", "The conductivity is a mean over directions, for the perfect lattice as it is at 0 K, whether or not that survives to this temperature.", "The force constants were fitted to the forces in 128 randomly displaced supercells, with Born charges found by perturbation theory with r²SCAN.", "The strongest bonds set the cubic forces' share, which says little of a loosely held atom.", "The carriers' medians are weighted by the heat that each mode carries, and that of the free path needn't be the product of the other two. These medians follow whichever modes still carry the heat, so more scattering can raise them.", "Branches are counted from the lowest at each wavevector.", "The phonons' mesh has 810 wavevectors, and a listed mode's share of the heat is that of all its equivalent wavevectors together. The modes nearest Γ also stand for the longer waves that the mesh misses, so their shares, and those of the lowest frequencies, depend on the mesh.", "Tunnelling between branches is in the conductivity, and is left out of the shares of the heat and of the medians.", "An element's sites are numbered in the order in which the structure lists them.", "Wavevectors q are in the reciprocal axes of the conventional cell.", "The values leave out spin–orbit coupling.", "The remaining notes are on the crystal's structure and ground state.", "In a wide-gap oxide of Ti, V, Nb, Ta, Mo or W, the gap in r²SCAN is typically 0 to 15% below the measured edge of absorption, by our tests."], "caution": "The crystal's structure or ground state is in some doubt; see the notes after the results.", "values": {"conductivity_W_per_m_K": 5.0, "conductivity_by_axis_W_per_m_K": {"a": 5.7, "b": 4.3, "c": 5.0}, "isotopically_pure_conductivity_W_per_m_K": 5.0, "conductivity_in_100_nm_grains_W_per_m_K": 3.4, "conductivity_by_axis_within_one_100_nm_grain_W_per_m_K": {"a": 4.1, "b": 2.8, "c": 3.2}, "frequency_below_which_heat_is_carried_in_100_nm_grains_cm-1": {"50%": 59, "90%": 261}, "percent_of_heat_by_the_lowest_three_branches_in_100_nm_grains": 62, "lattice_thermal_diffusivity_mm2_per_s": 2.5, "isochoric_heat_capacity_MJ_per_m3_K": 1.99, "heat_carriers": {"median_free_path_nm": 44, "median_speed_km_per_s": 2.7, "median_lifetime_ps": 15, "percent_of_heat_capacity_that_carries_half_the_heat": 0.95}, "frequency_below_which_heat_is_carried_cm-1": {"50%": 46, "90%": 210}, "percent_of_heat_by_frequency_cm-1": {"0 to 50": 58, "50 to 100": 21, "100 to 150": 5, "150 to 200": 6, "200 to 250": 4, "250 to 300": 2, "300 to 350": 1, "over 350": 4}, "percent_of_heat_by_branch": {"1": 37, "2": 25, "3": 14, "4": 4, "5": 2, "6": 1, "7 to 33": 18}, "modes_that_carry_the_most_heat": [{"branch": 2, "at": "q = (0, 1/5, 1/9)", "equivalent_wavevectors": 4, "frequency_cm-1": 26, "speed_km_per_s": 3.2, "lifetime_ps": 57, "percent_of_heat": 2.3}, {"branch": 1, "at": "q = (1/9, 0, 0)", "equivalent_wavevectors": 2, "frequency_cm-1": 15, "speed_km_per_s": 2.8, "lifetime_ps": 150, "percent_of_heat": 2.2}, {"branch": 3, "at": "q = (0, 0, 1/9)", "equivalent_wavevectors": 2, "frequency_cm-1": 34, "speed_km_per_s": 4.8, "lifetime_ps": 40, "percent_of_heat": 2.2}, {"branch": 1, "at": "q = (0, 1/5, 0)", "equivalent_wavevectors": 2, "frequency_cm-1": 15, "speed_km_per_s": 2.2, "lifetime_ps": 160, "percent_of_heat": 1.9}, {"branch": 1, "at": "q = (1/9, 1/5, 0)", "equivalent_wavevectors": 4, "frequency_cm-1": 17, "speed_km_per_s": 2.8, "lifetime_ps": 59, "percent_of_heat": 1.8}, {"branch": 1, "at": "q = (1/9, 1/5, 1/9)", "equivalent_wavevectors": 4, "frequency_cm-1": 22, "speed_km_per_s": 2.8, "lifetime_ps": 66, "percent_of_heat": 1.8}, {"branch": 2, "at": "q = (0, 0, 1/9)", "equivalent_wavevectors": 2, "frequency_cm-1": 19, "speed_km_per_s": 3.0, "lifetime_ps": 83, "percent_of_heat": 1.8}, {"branch": 1, "at": "q = (1/9, 1/5, −1/9)", "equivalent_wavevectors": 4, "frequency_cm-1": 25, "speed_km_per_s": 2.9, "lifetime_ps": 58, "percent_of_heat": 1.8}], "heat_capacity_weighted_anharmonic_linewidth_percent_of_frequency": 2.5, "cubic_forces_at_classical_thermal_displacements_percent_of_harmonic": 15, "four_phonon_percent_of_heat_carrying_phonons_scattering": 11, "tunnelling_percent_of_conductivity": 6}, "structure": {"cell": {"a": 6.709, "b": 9.698, "c": 5.514, "beta": 100.68}, "sites": [["Ca", "4g", 0, 0.3122, 0], ["Ta", "4i", 0.255, 0, 0.3906], ["O", "2c", 0, 0, 0.5], ["O", "4i", 0.4345, 0, 0.707], ["O", "8j", 0.2265, 0.1588, 0.2055]], "relaxed_in": "r²SCAN", "starting_structure": "a calculated one from the Alexandria database"}, "ground_state": {"method": "r²SCAN", "program": "dft", "energy_above_hull_meV_per_atom": 58, "magnetic_order": "none"}, "notes_on_the_results": {"notes": ["The conductivity would be 13% higher without four-phonon scattering, and unchanged in the relaxation-time approximation.", "Our own correction for the longest sound waves, which phono3py's mesh samples poorly, gives 12% of the conductivity.", "The grains' walls are taken to scatter every phonon. The conductivity in grains includes 0.32 W/(m K) of tunnelling, which was calculated again with the walls' scattering added to the modes' widths. The values by axis within one grain include tunnelling.", "Tunnelling isn't calculated again for the mean values without four-phonon scattering and with one isotope of each element, but is held at 0.32 W/(m K).", "By the fitted force constants, the lowest optical mode at Γ is 69 cm⁻¹, moving the atoms mostly along b, with 52% of its kinetic energy on Ta and 47% on O (46% on O3); and the lowest mode of the waves that double the cell, at q = (1/2, 1/2, 0), is 43 cm⁻¹, with 66% of its kinetic energy on Ta, 17% on O (11% on O3) and 17% on Ca. A mode can be low because its atoms are heavy, so these shares needn't show which atom is held most loosely.", "A separate calculation of its harmonic spectrum, by frozen waves, found no imaginary mode at its own wavevectors.", "The remaining notes are on the crystal's structure and ground state.", "The crystal lies 58 meV per atom above another structure of this formula, one built by analogy with a form of Ca₂Nb₂O₇, in space group P2_1.", "Another structure of this formula, a measured one (COD 1001177) in space group Fd-3m, lies 42 meV per atom below the crystal."]}, "run_times": {"this_property": ["Drawing of randomly displaced supercells: 1 s on 4 vCPUs (Intel Xeon).", "r²SCAN single point, 78 runs: from 13 s (44 atoms, 4 k-points) to 26 s (44 atoms, 2×2×2 k-mesh) on 4 vCPUs (AMD EPYC), summing to 25 min.", "r²SCAN single point, 54 runs: from 7 s (55 atoms, 6 k-points) to 15 s (55 atoms, 2×2×2 k-mesh) on 16 vCPUs (AMD EPYC), summing to 8.9 min.", "r²SCAN DFPT permittivity and Born charges with their ground state (11 atoms, 60 k-points, further k-points of its own for the field's response): 9 s on 16 vCPUs (AMD EPYC).", "phono3py and FourPhonon, phonon Boltzmann transport with three-phonon scattering and randomly sampled four-phonon processes, after a fit of force constants to given forces (11 atoms, 810 three-phonon q-points): 5.7 min on 16 vCPUs (Intel Xeon).", "Together these used 5.6 vCPU-hours."]}}